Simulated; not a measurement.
{"formula": "C10H18N2O8Zn", "space_group": "P2_1/c", "property": "point defect", "of": {"defect": "Zn vacancy"}, "method": {"name": "r²SCAN+rVV10 supercell at one k-point, searched from several starting structures in PBEsol, corrected for its size, and set against HSE06's band edges", "program": "VASP 6.6.1, with our DFT code for the band edges and the permittivity, and pydefect 0.10.1 for the correction"}, "notes": ["Charges from +2 to −2 were calculated, in a supercell of 156 atoms whose images lie 8.7 Å apart. There, at one mean-value k-point, away from Γ, VASP relaxed nine defect structures with PBEsol, and then, with r²SCAN+rVV10, the best at each charge that the defect held. A relaxation stops, often at its first step in the second functional, once it is predicted to gain under 4 meV more in the first or 8 meV in the second, and that gain is counted. One that runs out of steps may have up to 50 meV left. The size correction (after Kumagai and Oba) uses a static permittivity of 3.4 to 5.0 by axis.", "The remaining notes are on the crystal's structure and ground state.", "The gap in r²SCAN+rVV10 is typically 20 to 30% too narrow, by our tests."], "caution": "Some of these results are doubtful; see the notes after them.", "structure": {"cell": {"a": 8.327, "b": 11.795, "c": 7.905, "beta": 114.98}, "sites": [["N", "4e", 0.4272, 0.2171, 0.0264], ["H", "4e", 0.1146, 0.7065, 0.5533], ["H", "4e", 0.1226, 0.6594, 0.745], ["H", "4e", 0.162, 0.2411, 0.9423], ["H", "4e", 0.3265, 0.1233, 0.4184], ["H", "4e", 0.3104, 0.6843, 0.2906], ["H", "4e", 0.374, 0.6289, 0.5176], ["H", "4e", 0.4514, 0.563, 0.364], ["H", "4e", 0.4686, 0.6216, 0.8747], ["H", "4e", 0.5286, 0.1601, 0.4082], ["Zn", "2a", 0, 0, 0], ["C", "4e", 0.0077, 0.0352, 0.3829], ["C", "4e", 0.0345, 0.5785, 0.9665], ["C", "4e", 0.2677, 0.1774, -0.0042], ["C", "4e", 0.418, 0.6437, 0.4075], ["C", "4e", 0.4541, 0.1646, 0.4932], ["O", "4e", 0.0183, 0.0802, 0.2449], ["O", "4e", 0.0773, 0.6731, 0.9265], ["O", "4e", 0.1451, 0.6391, 0.6349], ["O", "4e", 0.239, 0.0771, 0.0234]], "relaxed_in": "r²SCAN+rVV10", "starting_structure": "a measured one from the Crystallography Open Database"}, "values": {"stable_charges": null, "transition_levels": null, "formation_energy_with_fermi_level_at_valence_band_top_eV": null, "formation_energy_with_fermi_level_in_mid_gap_eV": null}, "ground_state": {"method": "r²SCAN+rVV10", "program": "our DFT code", "energy_above_hull_meV_per_atom": 180, "magnetic_order": "none"}, "notes_on_the_results": {"notes": ["The band edges are HSE06's, by our DFT code, 4.6 eV apart. Aligned by the mean electrostatic potential, HSE06's valence-band top lies 0.80 eV below r²SCAN+rVV10's, and its conduction-band bottom 0.44 eV above r²SCAN+rVV10's, whose gap is 3.35 eV with the supercell's settings. Unless it is said below, a deep level stays put while those edges move, so its depth changes by that edge's shift.", "The defect's levels aren't settled, since at a charge of 0 a run didn't finish or didn't settle, and at a charge of +2 and −2 the whole cell rearranged.", "These further numbers aren't settled. A state at a charge of −2 isn't counted, since the whole cell rearranged. r²SCAN+rVV10 has only that state, and so no level. The formation energy in mid-gap is then 3.12 eV, under the conditions of growth that favour the defect most.", "The remaining notes are on the crystal's structure and ground state.", "The crystal's relaxation moved far from the starting structure.", "Its volume ends 5% smaller than in the measured structure from which it began. The calculation leaves out thermal and zero-point expansion."], "on_the_method": {"known_error": "This sort of defect wasn't checked systematically, but donors' levels deeper than 0.1 eV were 0.4 eV from measured ones on average, and anion vacancies' 0.6 eV; formation energies were 0.5 eV off for Schottky and Frenkel pairs, nearly all in halides, and a like calculation of neutral oxygen vacancies was 0.8 eV off."}}, "run_times": {"this_property": ["Our DFT code, r²SCAN single point, 2 runs (78 atoms): 8 s (20 k-points) and 20 s (60 k-points) on 16 vCPUs (AMD EPYC).", "Our DFT code, r²SCAN single point with band energies, 3 runs (78 atoms): from 20 s (20 k-points, bands at 30 k-points) to 32 s (32 k-points, bands at 4 k-points) on 16 vCPUs, summing to 73 s.", "Our DFT code, HSE06 single point with band energies (78 atoms, 10 k-points, bands at 2 k-points): 2.5 min on 32 vCPUs (AMD EPYC).", "Our DFT code, r²SCAN DFPT Γ-point phonons, permittivity and Born charges with their ground state (78 atoms, 20 k-points, further k-points of its own for the field's response): 4.6 min on 16 vCPUs (AMD EPYC).", "pydefect, finite-size charge corrections, 11 runs: 2 to 4 s each on 4 vCPUs (AMD EPYC), summing to 33 s.", "Its runs, timed or not, include those on the perfect crystal, and any on an element, but not those behind its hull of competing phases."]}}